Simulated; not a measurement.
{"formula": "RbTl2Ga3F12", "space_group": "R-3m", "property": "band gap under pressure", "method": {"name": "r²SCAN, from cells of slightly less and more volume with the shape and atoms relaxed, at 0 K", "program": "dft", "known_error": "In our tests of r²SCAN on nine mostly stiff crystals without moments, the gap's dE/d ln V was on average 1.0 eV from the measured one and its dE/dP 7 meV per GPa, though a soft crystal's error per GPa can be many times that."}, "notes": ["The slopes leave out spin–orbit coupling, which can change them.", "The remaining notes are on the crystal's structure and ground state.", "Without spin–orbit coupling, the gap in r²SCAN of a halide of Tl or Pb is typically about 10% too narrow.", "With spin–orbit coupling a gap in r²SCAN is usually too narrow, so it needn't be nearer the real one than the gap without."], "caution": "Some of these results are doubtful; see the notes after them.", "structure": {"cell": {"a": 7.349, "c": 18.001}, "sites": [["Rb", "3a", 0, 0, 0], ["Tl", "6c", 0, 0, 0.3718], ["Ga", "9d", 0.5, 0, 0.5], ["F", "18h", 0.1247, 0.8753, 0.1487], ["F", "18h", 0.1377, 0.8623, 0.7337]], "relaxed_in": "r²SCAN", "starting_structure": "a calculated one from the Alexandria database"}, "values": {"gap_slope_with_pressure_meV_per_GPa": null, "gap_slope_with_log_volume_eV": null, "least_direct_gap_slope_with_log_volume_eV": null, "hydrostatic_bulk_modulus_GPa": 32.0}, "ground_state": {"method": "r²SCAN", "program": "dft", "energy_above_hull_meV_per_atom": 7, "band_gap_eV": 5.63, "band_gap_with_spin_orbit_eV": 5.52, "magnetic_order": "none"}, "notes_on_the_results": {"notes": ["With 2% less and more volume (steps of 0.02 in ln V), and the shape and atoms relaxed, the pressure changes by +0.68 and −0.59 GPa, which is a bulk modulus of 32.0 GPa. Each 1% of volume changes a by 0.17% and c by 0.66%.", "The r²SCAN gap changes by −36 meV when squeezed and by +27 meV when stretched. Those make no single slope. The squeezed side alone gives a dE/d ln V of 1.79 eV and the stretched side 1.36, and neither counts as a result.", "The least direct gap changes by −36 meV when squeezed and by +28 meV when stretched. Those make no single slope. The squeezed side alone gives a dE/d ln V of 1.82 eV and the stretched side 1.41, and neither counts as a result."]}, "run_times": {"this_property": ["r²SCAN relaxation in a fixed cell, 5 runs (18 atoms, 5×5×5 k-mesh): from 5 s (3 steps) to 7 s (4 steps) on 16 vCPUs (AMD EPYC), summing to 30 s.", "r²SCAN single point with band energies, 3 runs (18 atoms, bands at 16 k-points): from 5 s (3×3×3 k-mesh) to 6 s (50 k-points) on 4 vCPUs (AMD EPYC), summing to 16 s.", "Together these used 9.1 vCPU-minutes."]}}